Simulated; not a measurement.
{"material": "HfO2 with N on 9.38% of the anion sites and compensating vacancies on 4.69% of the O sites, stress-free", "series": ["HfO2 with 2n N on anion sites and n anion vacancies, in a cell of 32 formula units, stress-free: the number n changes", "Fluorite oxides with 6 N on anion sites and 3 anion vacancies, in a cell of 32 formula units, stress-free: the host changes"], "method": "Plane-wave PAW DFT in our DFT code, with static nuclei, in a neutral periodic cell of 32 formula units, Hf32O55N6. Structures were searched with the learned potential PET-MAD, which also proposed the steps, and relaxed on r²SCAN+rVV10's forces at the k-point (¼, ¼, ¼). Values in r²SCAN, PBEsol and LDA are each relaxed again in that functional, on its own lattice, and HSE06's are single points on the r²SCAN+rVV10 structures. Energies, gaps and charges are taken on four k-points that include Γ, after a search for lower electronic states, which also tries spin in the main method, and in the others if the gap is narrow. A gap is between the last filled and the first empty level there, a defect's included. The smooth cutoff is centred at 570 eV, or 510 eV in HSE06. The cell's edges are free and its angles held, but for the monoclinic phase's own. The polar phase's long axis is a, its polar and spacer layers alternate along b, and its polar axis is c. Space groups are those of the pure oxides. Each phase was tested for a plateau by relaxing its atoms further, towards 0.001 eV/Å, and then its cell if they moved, and any fall of over 0.5 meV per formula unit was kept. Coordinations are Hoppe's effective ones, with their weighted bond lengths. PET-MAD tried each compensating vacancy or guest anion on each site in turn, separately in each stress-free phase. With several such vacancies that reaches only a few of their arrangements, so a phase's lowest one may lie several to tens of meV per formula unit under the one that is given. The search for the tetragonal phase leans against forms in which Hf and Zr lose their eighth bond, and of two searches for a sevenfold phase, one that keeps it whole is preferred to one that half collapses. Two cells' levels are lined up by the mean electrostatic potential at their O atoms. There is no vibrational, surface or interface energy.", "known_errors": ["The checks against measurements give mean differences, for r²SCAN+rVV10 unless another method is named. Our marks were set beforehand. A value's is in brackets, and changes between compositions or stresses have to be within 50% of their size, with 80% going the right way.", "The polar phase's lattice constants, against measured ones of HfO2 with Ce, Y or Zr and of ZrO2: 0.6% off on 16 values (mark 1%). This met our marks.", "The HSE06 gap, against a film of Hf0.5Zr0.5O2: 6% too high on 1 value (mark 10%). This met our marks.", "The tetragonal phase's energy over the monoclinic's at 0 K, against the heats of that change in hot HfO2 and ZrO2: 28% too high on 2 values (mark 30%); the change is 98% off. This missed our marks.", "Whether the dopants with which one lab found a high remanent polarisation (Y, La, Sr, Ba, Nd, Sm and Er) favour polar over monoclinic HfO2, at 6.25%, more than those with a low one (Al, Ga, In, Mg, Co and Ni): 42 of 42 pairs go the right way. This met our marks. The order within either group wasn't tested.", "Which way HfO2's phases move with more Y, Sr, Ba, Mg or Ce, against experiment: 5 of 6 go the right way. This met our marks. The wrong one is Mg's.", "Other dopants weren't checked, nor the effects of vacancies or strain.", "VASP's r²SCAN+rVV10 differs by 6% on 23 energies (of 36 meV per formula unit on average).", "In undoped crystals, on 33 energies (of 47 meV per formula unit on average), the differences from the RPA are 6% for r²SCAN+rVV10, 33% for r²SCAN, 13% for PBEsol, 35% for LDA and 50% for HSE06.", "A doped cell's stress-free phases are searched twice, the second time harder. So a lower form may remain.", "Another quasi-random arrangement of the dopants changed 84 energies between phases by 24% on average, and 28 meV per formula unit at most."], "doubts": ["Some of these results are doubtful; see the notes after them."], "energy_over_the_polar_phase_meV_per_formula_unit": {"monoclinic (P2₁/c)": {"r²SCAN+rVV10": -40.6, "r²SCAN": -55.0, "PBEsol": -53.3, "LDA": -43.7, "HSE06": -62.0, "methods_agree_on_the_sign": "yes"}, "antipolar orthorhombic (Pbca)": {"r²SCAN+rVV10": -13.0, "r²SCAN": -7.2, "PBEsol": -7.2, "LDA": -12.8, "HSE06": -4.7, "methods_agree_on_the_sign": "yes"}, "tetragonal (P4₂/nmc)": {"r²SCAN+rVV10": -16.6, "r²SCAN": -11.9, "PBEsol": -14.6, "LDA": -24.4, "HSE06": -9.8, "methods_agree_on_the_sign": "yes"}, "non-polar orthorhombic (Pbcn)": {"r²SCAN+rVV10": 167.9, "r²SCAN": 124.3, "PBEsol": 155.8, "HSE06": 108.1, "methods_agree_on_the_sign": "yes among these, but there is no value in LDA"}}, "lowest_of_these": {"r²SCAN+rVV10": "monoclinic", "r²SCAN": "monoclinic", "PBEsol": "monoclinic", "LDA": "monoclinic", "HSE06": "monoclinic"}, "changes": {"from": "HfO2, stress-free", "the monoclinic (P2₁/c) phase's energy over the polar phase's, in meV per formula unit": {"r²SCAN+rVV10": 3.6, "r²SCAN": 6.7, "PBEsol": 7.5, "LDA": 5.9, "HSE06": 7.3, "methods_agree_on_the_sign": "yes"}, "the antipolar orthorhombic (Pbca) phase's energy over the polar phase's, in meV per formula unit": {"r²SCAN+rVV10": 6.8, "r²SCAN": 8.8, "PBEsol": 9.5, "LDA": 5.8, "HSE06": 8.7, "methods_agree_on_the_sign": "yes"}, "the tetragonal (P4₂/nmc) phase's energy over the polar phase's, in meV per formula unit": {"r²SCAN+rVV10": -97.9, "r²SCAN": -94.6, "PBEsol": -89.9, "LDA": -92.7, "HSE06": -87.0, "methods_agree_on_the_sign": "yes"}, "the non-polar orthorhombic (Pbcn) phase's energy over the polar phase's, in meV per formula unit": {"r²SCAN+rVV10": 102.0, "r²SCAN": 103.9, "PBEsol": 93.2, "HSE06": 112.2, "methods_agree_on_the_sign": "yes among these, but there is no value in LDA"}, "the polar phase's gap, in eV": {"r²SCAN+rVV10": -1.12, "r²SCAN": -1.07, "PBEsol": -0.95, "LDA": -0.98, "HSE06": -1.34, "methods_agree_on_the_sign": "yes"}, "the polar phase's last filled and first empty levels, in eV": {"HSE06": [0.78, -0.57]}}, "phases": {"polar orthorhombic (Pca2₁)": {"search": "PET-MAD relaxed 667 starts, of which 465 kept this phase, and r²SCAN+rVV10 refined 16.", "r²SCAN+rVV10": {"a_b_c_A": [5.206, 5.028, 5.086], "volume_per_cation_site_A3": 33.28, "by_element": {"Hf": {"coordination": 6.5, "bond_A": 2.131, "bader_charge_e": 2.69}, "O": {"coordination": 3.4, "bond_A": 2.129, "bader_charge_e": -1.37}, "N": {"coordination": 3.9, "bond_A": 2.14, "bader_charge_e": -1.78}}, "mean_anion_shifts_from_fluorite_A": {"tetragonal_along_a": 0.288, "polar_along_c": 0.217, "antipolar_along_c": 0.204}, "rms_shift_from_the_pure_phase_A": 0.2}, "r²SCAN": {"a_b_c_A": [5.222, 5.039, 5.098]}, "PBEsol": {"a_b_c_A": [5.202, 5.027, 5.082]}, "LDA": {"a_b_c_A": [5.154, 4.987, 5.041]}, "gap_eV": {"r²SCAN+rVV10": 3.86, "r²SCAN": 3.91, "PBEsol": 3.43, "LDA": 3.39, "HSE06": 4.8}, "lowest_sites_found": [{"what": "N", "bonded_sites": ["Hf", "Hf", "Hf", "Hf"], "nearest_vacancy_A": 2.5}, {"what": "N", "bonded_sites": ["Hf", "Hf", "Hf", "Hf"], "nearest_vacancy_A": 2.8}, {"what": "anion vacancy", "bonded_sites": ["Hf", "Hf", "Hf"], "nearest_vacancy_A": 5.1}, {"what": "N", "bonded_sites": ["Hf", "Hf", "Hf", "Hf"], "nearest_vacancy_A": 2.5}, {"what": "N", "bonded_sites": ["Hf", "Hf", "Hf"], "nearest_vacancy_A": 2.7}, {"what": "anion vacancy", "bonded_sites": ["Hf", "Hf", "Hf"], "nearest_vacancy_A": 3.0}, {"what": "N", "bonded_sites": ["Hf", "Hf", "Hf", "Hf"], "nearest_vacancy_A": 2.5}, {"what": "N", "bonded_sites": ["Hf", "Hf", "Hf", "Hf"], "nearest_vacancy_A": 2.8}, {"what": "anion vacancy", "bonded_sites": ["Hf", "Hf", "Hf"], "nearest_vacancy_A": 3.0}]}, "monoclinic (P2₁/c)": {"search": "PET-MAD relaxed 451 starts, of which 450 kept this phase, and r²SCAN+rVV10 refined 18.", "r²SCAN+rVV10": {"a_b_c_A": [5.271, 5.109, 5.151], "angles_deg": [90.0, 90.0, 98.7], "volume_per_cation_site_A3": 34.28, "by_element": {"Hf": {"coordination": 6.5, "bond_A": 2.126, "bader_charge_e": 2.68}, "O": {"coordination": 3.4, "bond_A": 2.127, "bader_charge_e": -1.37}, "N": {"coordination": 3.8, "bond_A": 2.132, "bader_charge_e": -1.77}}}, "r²SCAN": {"a_b_c_A": [5.286, 5.124, 5.162], "angles_deg": [90.0, 90.0, 98.8]}, "PBEsol": {"a_b_c_A": [5.267, 5.109, 5.152], "angles_deg": [90.0, 90.0, 98.9]}, "LDA": {"a_b_c_A": [5.22, 5.066, 5.113], "angles_deg": [90.0, 90.0, 98.9]}, "gap_eV": {"r²SCAN+rVV10": 3.73, "r²SCAN": 3.77, "PBEsol": 3.32, "LDA": 3.29, "HSE06": 4.68}, "last_filled_and_first_empty_levels'_shifts_from_the_polar_phase_eV": {"HSE06": [-0.01, -0.14]}, "lowest_sites_found": [{"what": "anion vacancy", "bonded_sites": ["Hf", "Hf", "Hf"], "nearest_vacancy_A": 2.8}, {"what": "N", "bonded_sites": ["Hf", "Hf", "Hf", "Hf"], "nearest_vacancy_A": 2.5}, {"what": "N", "bonded_sites": ["Hf", "Hf", "Hf", "Hf"], "nearest_vacancy_A": 4.0}, {"what": "N", "bonded_sites": ["Hf", "Hf", "Hf", "Hf"], "nearest_vacancy_A": 2.5}, {"what": "N", "bonded_sites": ["Hf", "Hf", "Hf", "Hf"], "nearest_vacancy_A": 2.5}, {"what": "N", "bonded_sites": ["Hf", "Hf", "Hf"], "nearest_vacancy_A": 2.8}, {"what": "anion vacancy", "bonded_sites": ["Hf", "Hf", "Hf"], "nearest_vacancy_A": 2.8}, {"what": "N", "bonded_sites": ["Hf", "Hf", "Hf", "Hf"], "nearest_vacancy_A": 4.0}, {"what": "anion vacancy", "bonded_sites": ["Hf", "Hf", "Hf"], "nearest_vacancy_A": 5.6}]}, "antipolar orthorhombic (Pbca)": {"search": "PET-MAD relaxed 483 starts, of which 458 kept this phase, and r²SCAN+rVV10 refined 18.", "r²SCAN+rVV10": {"a_b_c_A": [5.158, 5.032, 5.074], "volume_per_cation_site_A3": 32.92, "by_element": {"Hf": {"coordination": 6.6, "bond_A": 2.137, "bader_charge_e": 2.69}, "O": {"coordination": 3.5, "bond_A": 2.133, "bader_charge_e": -1.37}, "N": {"coordination": 3.8, "bond_A": 2.168, "bader_charge_e": -1.8}}}, "r²SCAN": {"a_b_c_A": [5.169, 5.044, 5.087]}, "PBEsol": {"a_b_c_A": [5.154, 5.029, 5.071]}, "LDA": {"a_b_c_A": [5.11, 4.989, 5.029]}, "gap_eV": {"r²SCAN+rVV10": 3.91, "r²SCAN": 3.93, "PBEsol": 3.45, "LDA": 3.43, "HSE06": 4.87}, "last_filled_and_first_empty_levels'_shifts_from_the_polar_phase_eV": {"HSE06": [-0.03, 0.04]}, "lowest_sites_found": [{"what": "N", "bonded_sites": ["Hf", "Hf", "Hf", "Hf"], "nearest_vacancy_A": 2.5}, {"what": "N", "bonded_sites": ["Hf", "Hf", "Hf"], "nearest_vacancy_A": 2.7}, {"what": "anion vacancy", "bonded_sites": ["Hf", "Hf", "Hf"], "nearest_vacancy_A": 3.0}, {"what": "N", "bonded_sites": ["Hf", "Hf", "Hf"], "nearest_vacancy_A": 2.7}, {"what": "anion vacancy", "bonded_sites": ["Hf", "Hf", "Hf"], "nearest_vacancy_A": 4.7}, {"what": "N", "bonded_sites": ["Hf", "Hf", "Hf"], "nearest_vacancy_A": 2.8}, {"what": "N", "bonded_sites": ["Hf", "Hf", "Hf", "Hf"], "nearest_vacancy_A": 2.8}, {"what": "N", "bonded_sites": ["Hf", "Hf", "Hf"], "nearest_vacancy_A": 2.7}, {"what": "anion vacancy", "bonded_sites": ["Hf", "Hf", "Hf"], "nearest_vacancy_A": 3.0}]}, "tetragonal (P4₂/nmc)": {"search": "PET-MAD relaxed 475 starts, of which 470 kept this phase, and r²SCAN+rVV10 refined 10.", "r²SCAN+rVV10": {"a_b_c_A": [5.049, 5.063, 5.115], "volume_per_cation_site_A3": 32.69, "by_element": {"Hf": {"coordination": 6.6, "bond_A": 2.144, "bader_charge_e": 2.7}, "N": {"coordination": 3.9, "bond_A": 2.158, "bader_charge_e": -1.81}, "O": {"coordination": 3.5, "bond_A": 2.144, "bader_charge_e": -1.37}}, "rms_shift_from_the_pure_phase_A": 0.23, "share_of_Hf_and_Zr_with_eight_bonds_of_those_that_vacancies_allow": 0.8}, "r²SCAN": {"a_b_c_A": [5.076, 5.073, 5.142]}, "PBEsol": {"a_b_c_A": [5.06, 5.059, 5.118]}, "LDA": {"a_b_c_A": [5.004, 5.018, 5.055]}, "gap_eV": {"r²SCAN+rVV10": 3.92, "r²SCAN": 3.93, "PBEsol": 3.47, "LDA": 3.46, "HSE06": 4.83}, "last_filled_and_first_empty_levels'_shifts_from_the_polar_phase_eV": {"HSE06": [0.11, 0.14]}, "lowest_sites_found": [{"what": "N", "bonded_sites": ["Hf", "Hf", "Hf", "Hf"], "nearest_vacancy_A": 2.6}, {"what": "anion vacancy", "bonded_sites": ["Hf", "Hf", "Hf", "Hf"], "nearest_vacancy_A": 3.2}, {"what": "N", "bonded_sites": ["Hf", "Hf", "Hf", "Hf"], "nearest_vacancy_A": 2.6}, {"what": "anion vacancy", "bonded_sites": ["Hf", "Hf", "Hf", "Hf"], "nearest_vacancy_A": 3.2}, {"what": "N", "bonded_sites": ["Hf", "Hf", "Hf", "Hf"], "nearest_vacancy_A": 2.6}, {"what": "N", "bonded_sites": ["Hf", "Hf", "Hf", "Hf"], "nearest_vacancy_A": 2.6}, {"what": "anion vacancy", "bonded_sites": ["Hf", "Hf", "Hf", "Hf"], "nearest_vacancy_A": 3.2}, {"what": "N", "bonded_sites": ["Hf", "Hf", "Hf", "Hf"], "nearest_vacancy_A": 2.6}, {"what": "N", "bonded_sites": ["Hf", "Hf", "Hf", "Hf"], "nearest_vacancy_A": 3.6}]}, "non-polar orthorhombic (Pbcn)": {"search": "PET-MAD relaxed 923 starts, of which 355 kept this phase, and r²SCAN+rVV10 refined 18.", "r²SCAN+rVV10": {"a_b_c_A": [5.633, 4.991, 5.216], "volume_per_cation_site_A3": 36.66, "by_element": {"Hf": {"coordination": 5.6, "bond_A": 2.08, "bader_charge_e": 2.68}, "O": {"coordination": 2.9, "bond_A": 2.083, "bader_charge_e": -1.37}, "N": {"coordination": 3.1, "bond_A": 2.06, "bader_charge_e": -1.73}}}, "r²SCAN": {"a_b_c_A": [5.685, 4.987, 5.242]}, "PBEsol": {"a_b_c_A": [5.647, 4.988, 5.218]}, "gap_eV": {"r²SCAN+rVV10": 3.05, "r²SCAN": 3.13, "PBEsol": 2.85, "HSE06": 3.96}, "last_filled_and_first_empty_levels'_shifts_from_the_polar_phase_eV": {"HSE06": [0.12, -0.72]}, "lowest_sites_found": [{"what": "N", "bonded_sites": ["Hf", "Hf", "Hf"], "nearest_vacancy_A": 2.8}, {"what": "N", "bonded_sites": ["Hf", "Hf", "Hf"], "nearest_vacancy_A": 4.8}, {"what": "N", "bonded_sites": ["Hf", "Hf", "Hf"], "nearest_vacancy_A": 4.2}, {"what": "anion vacancy", "bonded_sites": ["Hf", "Hf", "Hf"], "nearest_vacancy_A": 2.6}, {"what": "anion vacancy", "bonded_sites": ["Hf", "Hf", "Hf"], "nearest_vacancy_A": 2.8}, {"what": "anion vacancy", "bonded_sites": ["Hf", "Hf", "Hf"], "nearest_vacancy_A": 2.6}, {"what": "N", "bonded_sites": ["Hf", "Hf", "Hf"], "nearest_vacancy_A": 2.6}, {"what": "N", "bonded_sites": ["Hf", "Hf", "Hf"], "nearest_vacancy_A": 4.2}, {"what": "N", "bonded_sites": ["Hf", "Hf", "Hf"], "nearest_vacancy_A": 4.7}]}}, "r²SCAN+rVV10_structure_of_the_polar_phase": {"cell_A": [[10.412, 0.0, 0.0], [0.0, 10.056, 0.0], [0.0, 0.0, 10.172]], "fractional_positions": {"Hf": "0.0156 0.0060 0.9965; 0.0239 0.0109 0.4947; 0.9889 0.2449 0.2474; 0.9826 0.2408 0.7490; 0.0118 0.5048 0.9962; 0.0158 0.5052 0.5092; 0.9774 0.7451 0.2452; 0.9837 0.7430 0.7492; 0.2497 0.0199 0.2355; 0.2367 0.0098 0.7437; 0.2647 0.2333 0.9800; 0.2711 0.2407 0.4961; 0.2198 0.5213 0.2644; 0.2426 0.5131 0.7600; 0.2543 0.7444 0.0092; 0.2633 0.7507 0.5053; 0.4981 0.0254 0.0140; 0.5174 0.0025 0.4994; 0.5113 0.2342 0.2561; 0.4832 0.2377 0.7522; 0.5127 0.5190 0.9959; 0.5150 0.4993 0.4996; 0.4756 0.7250 0.2502; 0.4899 0.7313 0.7370; 0.7561 0.0111 0.2593; 0.7288 0.0048 0.7569; 0.7596 0.2370 0.0054; 0.7694 0.2417 0.5047; 0.7272 0.5134 0.2439; 0.7346 0.5046 0.7514; 0.7556 0.7388 0.9955; 0.7635 0.7404 0.4973", "O": "0.1334 0.1417 0.1144; 0.1274 0.1481 0.3661; 0.1354 0.1451 0.6187; 0.1109 0.1367 0.8671; 0.0872 0.4009 0.1724; 0.1790 0.4090 0.4288; 0.0683 0.4090 0.6827; 0.1799 0.4112 0.9275; 0.1253 0.6454 0.1300; 0.1090 0.6466 0.3777; 0.1398 0.6413 0.6293; 0.1074 0.6413 0.8777; 0.0863 0.8993 0.1652; 0.1854 0.9098 0.4150; 0.0726 0.9004 0.6610; 0.1789 0.9001 0.9123; 0.3784 0.0995 0.3757; 0.3866 0.1095 0.6187; 0.4212 0.3490 0.4057; 0.3194 0.3459 0.6685; 0.4206 0.3563 0.9134; 0.3664 0.5867 0.1377; 0.3585 0.6117 0.3807; 0.3878 0.6034 0.6236; 0.4304 0.8391 0.4235; 0.3272 0.8459 0.6739; 0.6300 0.1364 0.3899; 0.6376 0.1389 0.6321; 0.6167 0.1507 0.8801; 0.5640 0.4032 0.1675; 0.6770 0.3979 0.4188; 0.5715 0.4028 0.6707; 0.6795 0.4083 0.9273; 0.6102 0.6331 0.3784; 0.6369 0.6374 0.6207; 0.6196 0.6405 0.8648; 0.6708 0.8918 0.4011; 0.5715 0.9024 0.6683; 0.6435 0.8964 0.9249; 0.8942 0.1074 0.1282; 0.8775 0.1127 0.3781; 0.8874 0.1028 0.6264; 0.8603 0.1028 0.8799; 0.8211 0.3434 0.1784; 0.9338 0.3440 0.4281; 0.8205 0.3414 0.6761; 0.9299 0.3366 0.9279; 0.8808 0.6054 0.1238; 0.8606 0.6099 0.3726; 0.8852 0.6086 0.6245; 0.8645 0.6034 0.8744; 0.8194 0.8482 0.1640; 0.9251 0.8520 0.4152; 0.8159 0.8423 0.6727; 0.9213 0.8464 0.9179", "N": "0.3766 0.1627 0.1314; 0.3679 0.0960 0.8722; 0.3701 0.6442 0.8823; 0.3810 0.8747 0.1291; 0.6364 0.1116 0.1356; 0.6218 0.6555 0.1247"}}, "notes_on_the_results": {"doubts": ["Of the Hf and Zr that could have eight bonds in the tetragonal cell, fewer keep them in r²SCAN (50%) and PBEsol (55%) than in r²SCAN+rVV10 (80%). So that cell has distorted there, and part of the difference between the functionals is one of structure.", "In LDA, the Pbcn phase relaxed to a structure nearer to the polar phase. It ended 0.26 Å rms from the pure polar phase, with 3 atoms over 0.7 Å from its sites, and 32% of the way to the tetragonal phase."]}, "run_times": ["one phase's search with PET-MAD, and its r²SCAN+rVV10 relaxations in our DFT code, 10 runs (93 atoms): 1,028 to 18,735 s each on 8 vCPUs (AMD EPYC).", "tighter r²SCAN+rVV10 relaxations of the phases in our DFT code, 5 runs (93 atoms): 98 to 205 s each on 8 vCPUs (AMD EPYC, Intel Xeon).", "r²SCAN+rVV10 single points in our DFT code, with a search for lower electronic states and Bader charges (93 atoms): 1,508 s on 8 vCPUs (Intel Xeon).", "the phases, bands and saddle relaxed again in r²SCAN, in our DFT code, with steps from PET-MAD (93 atoms): 281 s on 8 vCPUs (Intel Xeon).", "tighter r²SCAN relaxations of the phases in our DFT code (93 atoms): 494 s on 8 vCPUs (Intel Xeon).", "r²SCAN single points in our DFT code, with a search for lower electronic states (93 atoms): 632 s on 8 vCPUs (Intel Xeon).", "the phases, bands and saddle relaxed again in PBEsol, in our DFT code, with steps from PET-MAD (93 atoms): 220 s on 8 vCPUs (AMD EPYC).", "tighter PBEsol relaxations of the phases in our DFT code (93 atoms): 458 s on 8 vCPUs (Intel Xeon).", "PBEsol single points in our DFT code, with a search for lower electronic states (93 atoms): 146 s on 8 vCPUs (Intel Xeon).", "the phases, bands and saddle relaxed again in LDA, in our DFT code, with steps from PET-MAD (93 atoms): 580 s on 8 vCPUs (Intel Xeon).", "tighter LDA relaxations of the phases in our DFT code (93 atoms): 380 s on 8 vCPUs (Intel Xeon).", "LDA single points in our DFT code, with a search for lower electronic states (93 atoms): 88 s on 8 vCPUs (AMD EPYC).", "HSE06 single points in our DFT code, with a search for lower electronic states (93 atoms): 2,070 s on 16 vCPUs (AMD EPYC)."]}